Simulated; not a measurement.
{"formula": "LiBaInBr4", "space_group": "P2_1/m", "property": "Bader charges", "method": {"name": "r²SCAN+rVV10, with Bader's analysis of the density", "program": "our DFT code", "known_error": "In our tests on over 100 crystals, our DFT code's and VASP's mean charges of an element differed by 0.01 e in the median, and by about 0.3 e at most, in perchlorates, where our DFT code's match a calculation with all the electrons."}, "notes": ["A Bader charge is not an oxidation state: in a salt it's usually smaller, and in an alloy it also counts how the atoms share the space.", "Our own script averages the atoms' charges, and gives any maximum of the density on a bond between two like atoms of a non-metal or metalloid to those atoms.", "The remaining notes are on the crystal's structure and ground state.", "The gap of a halide in r²SCAN+rVV10 is typically 25 to 35% too narrow, by our tests."], "structure": {"cell": {"a": 6.837, "b": 7.212, "c": 9.436, "beta": 110.4}, "sites": [["Li", "2e", 0.2318, 0.25, 0.3044], ["Ba", "2e", 0.7235, 0.25, 0.924], ["In", "2e", 0.8098, 0.25, 0.4666], ["Br", "2e", 0.4123, 0.25, 0.5792], ["Br", "2e", 0.4353, 0.25, 0.1322], ["Br", "4f", -0.0171, 0.5061, 0.2158]], "relaxed_in": "r²SCAN+rVV10", "starting_structure": "a calculated one from the Alexandria database"}, "values": {"mean_charges_e": {"Li": 0.89, "Ba": 1.58, "In": 0.75, "Br": -0.8}, "mean_basin_volumes_Å3": {"Li": 3.6, "Ba": 28.1, "In": 30.6, "Br": 39.0}}, "ground_state": {"method": "r²SCAN+rVV10", "program": "our DFT code", "energy_above_hull_meV_per_atom": 58, "magnetic_order": "none"}, "run_times": {"this_property": ["Our DFT code, r²SCAN+rVV10 single point with Bader charges (14 atoms, 105 k-points): 22 s on 16 vCPUs (Intel Xeon)."]}}